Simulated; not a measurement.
{"material": "Mg on AlGaAs₂(001)", "family": "semiconductors under one contact", "design": {"semiconductor": "AlGaAs2", "face": "(001)", "contact": "Mg"}, "name": "Mg on AlGaAs₂(001)", "semiconductor": "AlGaAs2", "semiconductor_face": "(001)", "contact": "Mg", "contact_structure": "hcp", "contact_space_group": "P6_3/mmc", "spin": "none, so any magnetic order is left out", "terminating_element": null, "segregated_element": null, "method": "Periodic cells of alternating semiconductor and contact, each with two interfaces and its own orientation of the contact, which takes the strain. The learned potential PET-MAD chose each cell's endings and arrangement. Our DFT code then relaxed all but the semiconductor's middle in r²SCAN (PAW, 480 eV). That build's own runs of the bulk crystals set its energies and levels against tables of the crystals' lattices, energies of formation and HSE06 band edges. Those tables and the comparison with measurements were made beforehand, with older builds of our DFT code. A barrier joins r²SCAN's Fermi level to the bulk's HSE06 band edges through the electrostatic potential in that middle, with spin–orbit coupling in the valence edge. It and the interface energy are means of the cell's two interfaces. The interface energy is against the bulk semiconductor and the strained contact, whose strain energy is the learned potential's, at the chemical potentials given, which are in the middle of any range that is left free, and against the pure element for any added atoms. That with no reservoir has each cell at the potentials that favour it least, of those that the two crystals allow with the difference between the two mixed elements held as given. A relaxation has settled once its forces are under 0.12 eV/Å and the next step promises under 0.03 eV, or once they are under 0.35 eV/Å and two steps have gained under 0.03 eV.", "check_against_measurements": {"summary": "The calculated electron barriers were compared with 84 published values, for cleanly laid metals and a few silicides on 16 semiconductors, and their difference between two semiconductors under one contact was 0.42 eV off (root mean square), or 0.38 eV without two partly finished cases. Diamond, SiC, GaN and ZnO were then set aside, as their barriers had been 0.6 to 1.2 eV off in separate checks of changing the contact, and on the other eleven it was 0.30 eV off, against 0.58 eV for predicting none, with barriers that were 0.16 eV too low on average, and nearly 0.4 eV on ZnS, ZnTe and CdTe. The difference between two contacts on one III–V crystal was worse than predicting none, and so was that between two nitrides or other such compounds on Si or Ge. On Ge, counting a later comparison, six of the seven contacts that were calculated under 0.35 eV measure 0.49 to 0.60. The ordered alloys, InAs, GaSb, AlSb, AlP, BP, BAs, BeTe, CdSe, the polar faces of CdS, compound contacts on any of these but Si and Ge, hole barriers, interface energies and the effect of changing the face are unchecked.", "properties": {"electron barrier": {"bar": "missed, with an error in a change of 0.42 eV, against a bar of 0.40 and 1.50 for predicting no change, once two partly finished cases are counted", "least_change_taken_as_resolved": "0.45 eV"}}, "failed": {"a barrier's change between two contacts on one III–V crystal": "an error in a change of 0.22 eV, against a bar of 0.40 and 0.17 for predicting no change", "a barrier's change between two nitrides or other such compounds on Si or Ge": "an error in a change of 0.36 eV, against a bar of 0.40 and 0.26 for predicting no change"}}, "notes": ["arsenic's chemical potential is against its layers as r²SCAN relaxed them, which lie much further apart than in grey arsenic", "every interface is clean and at 0 K; the search lets the outer 3 to 4 Å of each crystal mix, which for a reactive metal can take up most or all of the contact, as that may be only 11 Å thick", "the search is short and can miss the lowest arrangement, and the barriers have no image lowering or band bending", "the k-mesh is shifted to leave out the zone's centre, so states at a band's very edge aren't sampled; a negative barrier means that the Fermi level lies in the band, and its size is rough", "VASP supplied the band edges' small steps from the k-mesh to the true extrema, and the spin–orbit shift", "the two mixed elements' chemical potentials differ as the energies of formation of AlAs and GaAs do, or as nearly as the contact allows", "AlGaAs₂ is an ordered crystal, which stands for the alloy with equal parts", "a parent compound's calculated gap is 0.2 to 0.4 eV too narrow, so this crystal's is probably narrower than the real alloy's"], "caution": "Some of these results are doubtful; see the notes after them.", "electron_barrier_eV": 0.82, "hole_barrier_eV": 0.92, "hse06_band_gap_eV": 1.74, "interface_energy_J_per_m2": -0.04, "interface_energy_with_no_reservoir_J_per_m2": 0.25, "values_are": "means over the cells", "cells_without_a_result": 0, "barrier_standard_error_eV": 0.1, "barrier_standard_error_is": "from the difference between a cell's two interfaces", "chemical_potentials_against_the_elements_eV": {"Al": -0.79, "Ga": -0.45, "As": -0.45, "Mg": 0.0}, "cells": [{"contact_face": "(0001)", "contact_strains_percent": [5.8, -5.2], "area_angstrom2": 96.7, "formula": "Al24As56Ga24Mg72", "electron_barrier_eV": 0.89, "hole_barrier_eV": 0.85, "interface_energy_J_per_m2": -0.14, "rough_electron_barriers_at_the_semiconductors_upper_and_lower_faces_from_the_field_in_its_middle_eV": [0.65, 1.13], "k_mesh": [4, 2, 1], "largest_force_eV_per_angstrom": 0.05, "relaxation_settled": true, "thickest_mixed_layer_angstrom": 3.5, "contact_atoms": 72, "contact_atoms_over_3.6_angstrom_from_the_semiconductors": 45, "structure_from_the_learned_potential": {"lattice_angstrom": [[8.029, 0.0, 0.0], [0.0, 12.044, 0.0], [3.714, 0.926, 41.83]], "species": ["Mg", "Mg", "Mg", "Mg", "Mg", "Mg", "Mg", "Mg", "Mg", "Mg", "Mg", "As", "Mg", "Mg", "Mg", "Mg", "Mg", "Mg", "Mg", "Mg", "As", "As", "As", "As", "As", "As", "Al", "Al", "Al", "Al", "Al", "Al", "As", "As", "As", "As", "As", "As", "Ga", "Ga", "Ga", "Ga", "Ga", "Ga", "As", "As", "As", "As", "As", "As", "Al", "Al", "Al", "Al", "Al", "Al", "As", "As", "As", "As", "As", "As", "Ga", "Ga", "Ga", "Ga", "Ga", "Ga", "As", "As", "As", "As", "As", "As", "Al", "Al", "Al", "Al", "Al", "Al", "As", "As", "As", "As", "As", "As", "Ga", "Ga", "Ga", "Ga", "Ga", "Ga", "As", "As", "As", "As", "As", "As", "Al", "Al", "Al", "Al", "Al", "Al", "As", "As", "As", "As", "As", "As", "Ga", "Ga", "Ga", "Ga", "Ga", "Ga", "Mg", "As", "As", "As", "As", "Mg", "As", "Mg", "Mg", "Mg", "Mg", "Mg", "Mg", "Mg", "As", "As", "Mg", "Mg", "Mg", "Mg", "Mg", "Mg", "Mg", "Mg", "Mg", "Mg", "Mg", "Mg", "Mg", "Mg", "Mg", "Mg", "Mg", "Mg", "Mg", "Mg", "Mg", "Mg", "Mg", "Mg", "Mg", "Mg", "Mg", "Mg", "Mg", "Mg", "Mg", "Mg", "Mg", "Mg", "Mg", "Mg", "Mg", "Mg", "Mg", "Mg", "Mg", "Mg", "Mg", "Mg"], "cartesian_positions_angstrom": [[2.711, 6.748, -16.075], [5.032, 4.33, -15.919], [1.387, 0.068, -15.679], [4.28, 1.256, -15.7], [2.053, 3.291, -15.674], [3.578, 10.026, -15.669], [5.762, 7.783, -15.678], [0.654, 8.887, -15.616], [7.98, 5.506, -15.614], [7.219, 2.168, -15.535], [6.477, 10.974, -15.407], [4.239, 6.07, -14.149], [1.762, 6.099, -13.124], [3.956, 11.824, -13.023], [7.956, 0.328, -12.951], [0.099, 3.531, -12.962], [4.119, 3.576, -12.946], [6.535, 6.125, -12.91], [4.003, 8.46, -12.893], [7.879, 9.108, -12.628], [1.969, 12.057, -11.45], [5.963, 11.984, -11.425], [1.924, 8.1, -11.396], [2.092, 4.028, -11.394], [6.11, 3.974, -11.364], [5.952, 8.067, -11.254], [2.017, 1.986, -9.979], [6.053, 1.938, -9.961], [1.997, 10.119, -9.947], [1.994, 6.051, -9.94], [6.011, 5.988, -9.869], [6.02, 10.098, -9.87], [4.027, 2.01, -8.552], [0.022, 1.997, -8.534], [3.992, 10.053, -8.507], [3.987, 6.027, -8.506], [0.006, 6.019, -8.501], [0.014, 10.055, -8.495], [4.007, 4.0, -7.102], [0.001, 3.997, -7.096], [4.016, 0.023, -7.095], [4.01, 8.044, -7.09], [0.004, 8.039, -7.088], [0.015, 0.015, -7.078], [6.026, 0.004, -5.666], [6.019, 4.013, -5.672], [6.022, 8.031, -5.667], [2.019, 0.005, -5.655], [2.007, 4.009, -5.666], [2.008, 8.029, -5.66], [6.022, 10.037, -4.256], [6.022, 2.007, -4.256], [6.022, 6.022, -4.256], [2.007, 10.037, -4.256], [2.007, 2.007, -4.256], [2.007, 6.022, -4.256], [0.0, 10.037, -2.844], [0.0, 2.007, -2.844], [0.0, 6.022, -2.844], [4.015, 10.037, -2.844], [4.015, 2.007, -2.844], [4.015, 6.022, -2.844], [0.0, 0.0, -1.422], [8.029, 4.015, -1.422], [8.029, 8.029, -1.422], [4.015, 12.044, -1.422], [4.015, 4.015, -1.422], [4.015, 8.029, -1.422], [6.022, 0.0, -0.0], [6.022, 4.015, -0.0], [6.022, 8.029, -0.0], [2.007, 0.0, -0.0], [2.007, 4.015, -0.0], [2.007, 8.029, -0.0], [6.022, 10.037, 1.411], [6.022, 2.007, 1.411], [6.022, 6.022, 1.411], [2.007, 10.037, 1.411], [2.007, 2.007, 1.411], [2.007, 6.022, 1.411], [0.0, 10.037, 2.822], [0.0, 2.007, 2.822], [0.0, 6.022, 2.822], [4.015, 10.037, 2.822], [4.015, 2.007, 2.822], [4.015, 6.022, 2.822], [0.0, 0.0, 4.245], [8.029, 4.015, 4.245], [8.029, 8.029, 4.245], [4.015, 12.044, 4.245], [4.015, 4.015, 4.245], [4.015, 8.029, 4.245], [6.024, 0.011, 5.665], [6.027, 4.05, 5.644], [6.024, 8.02, 5.701], [2.007, -0.011, 5.657], [2.0, 3.998, 5.694], [2.008, 8.015, 5.718], [6.042, 2.056, 7.018], [6.005, 10.049, 7.062], [2.015, 10.057, 7.08], [1.985, 1.965, 7.083], [6.041, 6.005, 7.108], [2.034, 5.99, 7.127], [4.041, 1.952, 8.404], [7.992, 1.943, 8.501], [0.014, 5.978, 8.556], [8.003, 10.108, 8.547], [4.056, 5.955, 8.558], [4.024, 10.058, 8.563], [7.97, 8.034, 9.887], [7.083, 0.078, 9.891], [4.075, 3.874, 9.889], [0.02, 3.919, 9.928], [4.043, 7.976, 9.935], [4.398, 0.116, 10.028], [1.894, 10.65, 10.516], [1.971, 8.144, 11.346], [2.07, 3.75, 11.434], [6.074, 8.09, 11.424], [6.062, 3.61, 11.479], [2.747, 0.992, 12.205], [0.261, 0.052, 12.211], [5.784, 1.0, 12.403], [6.387, 5.923, 12.814], [1.664, 6.01, 12.932], [3.894, 8.693, 13.011], [6.906, 9.996, 13.082], [0.2, 2.817, 13.096], [4.039, 3.651, 13.301], [4.359, 11.201, 13.819], [4.09, 6.235, 14.131], [0.855, 0.184, 15.33], [3.895, 1.305, 15.517], [7.749, 5.587, 15.616], [0.283, 8.939, 15.723], [5.504, 7.802, 15.875], [1.737, 3.354, 15.792], [6.8, 2.375, 15.782], [6.097, 11.077, 15.893], [3.13, 10.062, 15.952], [2.461, 6.826, 16.047], [4.728, 4.549, 16.096], [7.037, 0.595, 18.326], [4.149, 11.555, 18.442], [1.197, 10.486, 18.326], [7.739, 3.857, 18.313], [4.808, 2.668, 18.411], [1.897, 1.592, 18.27], [0.469, 7.182, 18.35], [5.602, 6.092, 18.488], [2.655, 4.914, 18.437], [6.343, 9.369, 18.42], [3.45, 8.294, 18.486], [5.071, 0.992, 21.01], [2.162, 11.973, 20.986], [7.287, 10.91, 20.937], [5.746, 4.242, 20.954], [2.828, 3.147, 20.992], [-0.055, 2.074, 20.912], [6.518, 7.598, 20.975], [3.556, 6.477, 21.042], [0.636, 5.362, 20.894], [4.354, 9.79, 21.03], [1.423, 8.728, 20.955], [7.02, 0.615, 23.539], [4.086, 11.551, 23.606], [1.222, 10.472, 23.62], [7.725, 3.823, 23.448], [4.803, 2.748, 23.569], [1.907, 1.662, 23.657], [0.496, 7.169, 23.415], [5.576, 5.978, 23.502], [2.655, 4.926, 23.595], [6.346, 9.478, 23.477], [3.433, 8.248, 23.633]]}, "structure_relaxed_in_r2scan": {"lattice_angstrom": [[8.029, 0.0, 0.0], [0.0, 12.044, 0.0], [3.702, 0.891, 41.832]], "species": ["Mg", "Mg", "Mg", "Mg", "Mg", "Mg", "Mg", "Mg", "Mg", "Mg", "Mg", "As", "Mg", "Mg", "Mg", "Mg", "Mg", "Mg", "Mg", "Mg", "As", "As", "As", "As", "As", "As", "Al", "Al", "Al", "Al", "Al", "Al", "As", "As", "As", "As", "As", "As", "Ga", "Ga", "Ga", "Ga", "Ga", "Ga", "As", "As", "As", "As", "As", "As", "Al", "Al", "Al", "Al", "Al", "Al", "As", "As", "As", "As", "As", "As", "Ga", "Ga", "Ga", "Ga", "Ga", "Ga", "As", "As", "As", "As", "As", "As", "Al", "Al", "Al", "Al", "Al", "Al", "As", "As", "As", "As", "As", "As", "Ga", "Ga", "Ga", "Ga", "Ga", "Ga", "As", "As", "As", "As", "As", "As", "Al", "Al", "Al", "Al", "Al", "Al", "As", "As", "As", "As", "As", "As", "Ga", "Ga", "Ga", "Ga", "Ga", "Ga", "Mg", "As", "As", "As", "As", "Mg", "As", "Mg", "Mg", "Mg", "Mg", "Mg", "Mg", "Mg", "As", "As", "Mg", "Mg", "Mg", "Mg", "Mg", "Mg", "Mg", "Mg", "Mg", "Mg", "Mg", "Mg", "Mg", "Mg", "Mg", "Mg", "Mg", "Mg", "Mg", "Mg", "Mg", "Mg", "Mg", "Mg", "Mg", "Mg", "Mg", "Mg", "Mg", "Mg", "Mg", "Mg", "Mg", "Mg", "Mg", "Mg", "Mg", "Mg", "Mg", "Mg", "Mg", "Mg", "Mg", "Mg"], "cartesian_positions_angstrom": [[2.7, 6.729, -16.094], [5.067, 4.341, -15.905], [1.422, 0.089, -15.655], [4.306, 1.274, -15.694], [2.068, 3.31, -15.643], [3.593, 10.03, -15.656], [5.774, 7.787, -15.664], [0.67, 8.899, -15.603], [7.987, 5.465, -15.61], [7.237, 2.167, -15.543], [6.491, 10.998, -15.411], [4.242, 6.096, -14.163], [1.745, 6.089, -13.146], [3.952, 11.84, -13.036], [7.959, 0.341, -12.969], [0.096, 3.528, -12.968], [4.103, 3.604, -12.944], [6.55, 6.124, -12.928], [3.992, 8.465, -12.886], [7.858, 9.117, -12.63], [1.962, 12.036, -11.446], [5.964, 11.974, -11.43], [1.909, 8.076, -11.396], [2.084, 4.027, -11.382], [6.101, 3.975, -11.364], [5.942, 8.046, -11.251], [2.014, 1.972, -9.997], [6.054, 1.93, -9.98], [1.99, 10.1, -9.962], [1.993, 6.042, -9.944], [6.001, 5.978, -9.879], [6.024, 10.084, -9.887], [4.026, 2.004, -8.555], [0.02, 1.992, -8.534], [3.99, 10.042, -8.512], [3.984, 6.022, -8.5], [0.001, 6.014, -8.502], [0.012, 10.047, -8.491], [4.004, 3.994, -7.108], [-0.0, 3.994, -7.105], [4.013, 0.015, -7.108], [4.008, 8.037, -7.093], [0.0, 8.03, -7.094], [0.014, 0.011, -7.088], [6.023, 0.003, -5.672], [6.017, 4.012, -5.676], [6.02, 8.03, -5.668], [2.017, 0.004, -5.661], [2.004, 4.009, -5.668], [2.005, 8.028, -5.663], [6.022, 10.037, -4.256], [6.022, 2.007, -4.256], [6.022, 6.022, -4.256], [2.007, 10.037, -4.256], [2.007, 2.007, -4.256], [2.007, 6.022, -4.256], [0.0, 10.037, -2.844], [0.0, 2.007, -2.844], [0.0, 6.022, -2.844], [4.015, 10.037, -2.844], [4.015, 2.007, -2.844], [4.015, 6.022, -2.844], [0.0, 0.0, -1.422], [8.029, 4.015, -1.422], [8.029, 8.029, -1.422], [4.015, 12.044, -1.422], [4.015, 4.015, -1.422], [4.015, 8.029, -1.422], [6.022, 0.0, 0.0], [6.022, 4.015, 0.0], [6.022, 8.029, 0.0], [2.007, 0.0, 0.0], [2.007, 4.015, 0.0], [2.007, 8.029, 0.0], [6.022, 10.037, 1.411], [6.022, 2.007, 1.411], [6.022, 6.022, 1.411], [2.007, 10.037, 1.411], [2.007, 2.007, 1.411], [2.007, 6.022, 1.411], [0.0, 10.037, 2.822], [0.0, 2.007, 2.822], [0.0, 6.022, 2.822], [4.015, 10.037, 2.822], [4.015, 2.007, 2.822], [4.015, 6.022, 2.822], [0.0, 0.0, 4.245], [8.029, 4.015, 4.245], [8.029, 8.029, 4.245], [4.015, 12.044, 4.245], [4.015, 4.015, 4.245], [4.015, 8.029, 4.245], [6.023, 0.014, 5.657], [6.025, 4.046, 5.642], [6.026, 8.025, 5.682], [2.007, -0.005, 5.653], [2.002, 3.998, 5.688], [2.009, 8.019, 5.704], [6.026, 2.051, 7.033], [6.009, 10.052, 7.06], [2.016, 10.06, 7.087], [1.988, 1.969, 7.096], [6.041, 6.014, 7.104], [2.034, 5.998, 7.124], [4.03, 1.944, 8.428], [7.987, 1.948, 8.491], [0.015, 6.002, 8.535], [8.005, 10.132, 8.537], [4.056, 5.974, 8.554], [4.031, 10.064, 8.542], [7.981, 8.056, 9.876], [7.073, 0.098, 9.93], [4.081, 3.89, 9.895], [0.023, 3.936, 9.909], [4.044, 7.998, 9.938], [4.4, 0.086, 10.058], [1.875, 10.674, 10.573], [1.979, 8.159, 11.34], [2.056, 3.765, 11.4], [6.083, 8.12, 11.404], [6.084, 3.639, 11.441], [2.761, 1.044, 12.267], [0.258, 0.084, 12.223], [5.783, 1.089, 12.523], [6.4, 5.934, 12.77], [1.665, 5.993, 12.917], [3.877, 8.663, 13.067], [6.894, 10.025, 13.086], [0.22, 2.866, 13.133], [4.048, 3.606, 13.303], [4.396, 11.153, 13.792], [4.109, 6.198, 14.094], [0.876, 0.184, 15.372], [3.9, 1.289, 15.419], [7.768, 5.586, 15.577], [0.287, 8.924, 15.698], [5.49, 7.794, 15.88], [1.764, 3.339, 15.8], [6.787, 2.368, 15.752], [6.111, 11.06, 15.886], [3.139, 10.039, 15.922], [2.486, 6.854, 16.018], [4.741, 4.568, 16.103], [7.026, 0.593, 18.329], [4.138, 11.553, 18.448], [1.189, 10.483, 18.313], [7.69, 3.858, 18.291], [4.765, 2.655, 18.396], [1.877, 1.589, 18.299], [0.449, 7.182, 18.303], [5.588, 6.095, 18.517], [2.64, 4.932, 18.442], [6.345, 9.368, 18.434], [3.436, 8.289, 18.508], [5.09, 0.99, 21.012], [2.161, 11.964, 20.992], [7.308, 10.895, 20.946], [5.759, 4.234, 20.95], [2.829, 3.138, 20.987], [-0.028, 2.066, 20.928], [6.512, 7.587, 20.985], [3.557, 6.468, 21.055], [0.638, 5.363, 20.882], [4.349, 9.788, 21.048], [1.413, 8.722, 20.954], [7.0, 0.6, 23.527], [4.075, 11.569, 23.618], [1.219, 10.462, 23.619], [7.708, 3.842, 23.444], [4.784, 2.745, 23.58], [1.874, 1.653, 23.625], [0.46, 7.154, 23.407], [5.524, 5.951, 23.497], [2.617, 4.934, 23.592], [6.334, 9.461, 23.485], [3.413, 8.214, 23.667]]}}, {"contact_face": "(10-10)", "contact_strains_percent": [5.5, -6.8], "area_angstrom2": 64.5, "formula": "Al16As37Ga15Mg37", "electron_barrier_eV": 0.79, "hole_barrier_eV": 0.95, "interface_energy_J_per_m2": -0.13, "rough_electron_barriers_at_the_semiconductors_upper_and_lower_faces_from_the_field_in_its_middle_eV": [0.98, 0.59], "k_mesh": [6, 2, 1], "largest_force_eV_per_angstrom": 0.043, "relaxation_settled": true, "thickest_mixed_layer_angstrom": 2.3, "contact_atoms": 37, "contact_atoms_over_3.6_angstrom_from_the_semiconductors": 18, "structure_from_the_learned_potential": {"lattice_angstrom": [[4.015, 4.015, 0.0], [-8.029, 8.029, 0.0], [0.401, -2.377, 37.292]], "species": ["Mg", "Mg", "Mg", "As", "Mg", "Mg", "Mg", "Mg", "Mg", "Mg", "Mg", "Mg", "As", "As", "As", "As", "Al", "Al", "Al", "Al", "As", "As", "As", "As", "Ga", "Ga", "Ga", "Ga", "As", "As", "As", "As", "Al", "Al", "Al", "Al", "As", "As", "As", "As", "Ga", "Ga", "Ga", "Ga", "As", "As", "As", "As", "Al", "Al", "Al", "Al", "As", "As", "As", "As", "Ga", "Ga", "Ga", "Ga", "As", "As", "As", "As", "Al", "Al", "Al", "Al", "As", "As", "As", "As", "Ga", "Ga", "Ga", "Mg", "As", "As", "Mg", "As", "As", "Mg", "Mg", "Mg", "Mg", "Mg", "Mg", "Mg", "Mg", "Mg", "Mg", "Mg", "Mg", "Mg", "Mg", "Mg", "Mg", "Mg", "Mg", "Mg", "Mg", "Mg", "Mg", "Mg", "Mg"], "cartesian_positions_angstrom": [[-5.017, 9.92, -15.685], [-0.153, 2.348, -15.384], [0.748, 7.072, -15.649], [-3.707, 5.631, -14.71], [-2.257, 8.384, -15.094], [-6.794, 7.79, -14.341], [-1.146, 4.898, -13.949], [1.969, 4.459, -13.99], [-4.164, 9.95, -12.367], [0.076, 2.326, -12.307], [-4.036, 6.649, -12.33], [0.065, 7.443, -12.79], [-6.143, 8.054, -11.56], [2.111, 3.92, -11.423], [-2.058, 8.158, -11.473], [-1.871, 4.048, -11.415], [-6.025, 10.01, -9.875], [-2.04, 10.099, -9.91], [-2.039, 1.982, -9.975], [-1.954, 6.085, -9.968], [-3.996, 6.053, -8.568], [-0.034, 1.989, -8.532], [-4.021, 10.031, -8.484], [0.011, 6.038, -8.529], [-4.029, 12.053, -7.065], [-3.999, 8.015, -7.072], [-0.006, 4.014, -7.104], [-4.003, 4.038, -7.109], [-1.989, 8.029, -5.68], [-6.02, 8.026, -5.676], [1.993, 4.014, -5.673], [-2.006, 4.021, -5.684], [-2.007, 6.022, -4.256], [-2.007, 10.037, -4.256], [2.007, 2.007, -4.256], [2.007, 6.022, -4.256], [-0.0, 6.022, -2.844], [-4.015, 6.022, -2.844], [-4.015, 10.037, -2.844], [0.0, 2.007, -2.844], [0.0, 8.029, -1.422], [-4.015, 8.029, -1.422], [0.0, 0.0, -1.422], [0.0, 4.015, -1.422], [-2.007, 8.029, -0.0], [-6.022, 8.029, -0.0], [2.007, 4.015, -0.0], [-2.007, 4.015, -0.0], [-2.007, 6.022, 1.411], [-2.007, 10.037, 1.411], [2.007, 2.007, 1.411], [2.007, 6.022, 1.411], [-0.0, 6.022, 2.822], [-4.015, 6.022, 2.822], [-4.015, 10.037, 2.822], [0.0, 2.007, 2.822], [0.0, 8.029, 4.245], [-4.015, 8.029, 4.245], [0.0, 0.0, 4.245], [0.0, 4.015, 4.245], [-2.008, 7.999, 5.663], [-6.023, 8.042, 5.67], [1.999, 4.035, 5.686], [-1.996, 3.999, 5.684], [-6.009, 6.007, 7.018], [1.927, 2.024, 7.078], [-1.936, 6.003, 7.09], [2.001, 6.028, 7.136], [-4.024, 10.038, 8.407], [-4.0, 5.924, 8.438], [-0.02, 2.088, 8.58], [0.011, 5.989, 8.587], [-4.031, 7.971, 9.691], [0.059, 0.021, 9.803], [-0.048, 7.978, 9.964], [-0.08, 4.069, 10.299], [-5.928, 7.943, 11.32], [-2.159, 8.037, 11.401], [-3.867, 9.969, 11.83], [2.308, 3.897, 11.688], [-2.346, 4.074, 11.865], [-4.379, 6.002, 12.164], [0.759, 1.71, 12.563], [-1.437, 6.287, 13.148], [1.659, 5.863, 13.321], [-2.288, 9.654, 14.614], [-5.119, 11.148, 14.315], [-0.197, 3.59, 14.86], [-3.347, 4.463, 14.683], [-1.834, 1.282, 16.305], [-6.774, 8.739, 15.562], [-0.884, 6.294, 16.092], [-3.867, 7.286, 15.806], [-2.333, 4.019, 17.555], [0.693, 2.898, 17.694], [-5.312, 4.973, 17.484], [-4.241, 10.276, 17.069], [0.149, 5.709, 18.911], [-8.849, 8.573, 19.101], [-2.812, 6.713, 19.027], [-5.716, 7.9, 18.415], [-4.427, 4.491, 20.466], [-1.383, 3.337, 20.375], [-3.197, 9.714, 19.93], [-6.245, 10.118, 20.369]]}, "structure_relaxed_in_r2scan": {"lattice_angstrom": [[4.015, 4.015, 0.0], [-8.029, 8.029, 0.0], [0.102, -2.434, 37.514]], "species": ["Mg", "Mg", "Mg", "As", "Mg", "Mg", "Mg", "Mg", "Mg", "Mg", "Mg", "Mg", "As", "As", "As", "As", "Al", "Al", "Al", "Al", "As", "As", "As", "As", "Ga", "Ga", "Ga", "Ga", "As", "As", "As", "As", "Al", "Al", "Al", "Al", "As", "As", "As", "As", "Ga", "Ga", "Ga", "Ga", "As", "As", "As", "As", "Al", "Al", "Al", "Al", "As", "As", "As", "As", "Ga", "Ga", "Ga", "Ga", "As", "As", "As", "As", "Al", "Al", "Al", "Al", "As", "As", "As", "As", "Ga", "Ga", "Ga", "Mg", "As", "As", "Mg", "As", "As", "Mg", "Mg", "Mg", "Mg", "Mg", "Mg", "Mg", "Mg", "Mg", "Mg", "Mg", "Mg", "Mg", "Mg", "Mg", "Mg", "Mg", "Mg", "Mg", "Mg", "Mg", "Mg", "Mg", "Mg"], "cartesian_positions_angstrom": [[-4.861, 9.947, -15.721], [-0.133, 2.378, -15.38], [0.761, 7.15, -15.712], [-3.789, 5.678, -14.649], [-2.193, 8.284, -15.176], [-6.7, 7.839, -14.302], [-1.159, 5.021, -14.047], [1.976, 4.494, -13.941], [-4.2, 9.982, -12.431], [0.043, 2.487, -12.369], [-4.058, 6.755, -12.333], [0.058, 7.524, -12.827], [-6.177, 8.038, -11.515], [2.108, 3.889, -11.369], [-2.063, 8.129, -11.428], [-1.907, 4.032, -11.385], [-6.04, 9.984, -9.872], [-2.051, 10.075, -9.903], [-2.047, 1.975, -9.968], [-1.969, 6.057, -9.953], [-4.01, 6.03, -8.549], [-0.042, 1.973, -8.513], [-4.032, 10.013, -8.47], [0.001, 6.022, -8.514], [-4.036, 12.037, -7.066], [-4.007, 8.001, -7.073], [-0.013, 4.0, -7.105], [-4.01, 4.02, -7.107], [-1.996, 8.026, -5.672], [-6.026, 8.024, -5.67], [1.985, 4.011, -5.667], [-2.011, 4.016, -5.676], [-2.007, 6.022, -4.256], [-2.007, 10.037, -4.256], [2.007, 2.007, -4.256], [2.007, 6.022, -4.256], [0.0, 6.022, -2.844], [-4.015, 6.022, -2.844], [-4.015, 10.037, -2.844], [0.0, 2.007, -2.844], [0.0, 8.029, -1.422], [-4.015, 8.029, -1.422], [0.0, 0.0, -1.422], [0.0, 4.015, -1.422], [-2.007, 8.029, 0.0], [-6.022, 8.029, 0.0], [2.007, 4.015, 0.0], [-2.007, 4.015, 0.0], [-2.007, 6.022, 1.411], [-2.007, 10.037, 1.411], [2.007, 2.007, 1.411], [2.007, 6.022, 1.411], [0.0, 6.022, 2.822], [-4.015, 6.022, 2.822], [-4.015, 10.037, 2.822], [0.0, 2.007, 2.822], [0.0, 8.029, 4.245], [-4.015, 8.029, 4.245], [0.0, 0.0, 4.245], [0.0, 4.015, 4.245], [-2.009, 8.0, 5.64], [-6.022, 8.049, 5.649], [2.0, 4.036, 5.662], [-1.992, 4.0, 5.666], [-6.012, 6.009, 6.995], [1.931, 2.03, 7.067], [-1.921, 6.008, 7.079], [2.018, 6.024, 7.123], [-4.021, 10.062, 8.369], [-3.998, 5.937, 8.381], [-0.011, 2.084, 8.558], [0.036, 6.002, 8.553], [-4.032, 7.988, 9.625], [0.061, 0.02, 9.798], [-0.012, 8.007, 9.914], [-0.065, 4.079, 10.278], [-5.893, 7.959, 11.243], [-2.154, 7.998, 11.223], [-3.767, 9.958, 11.906], [2.322, 3.89, 11.637], [-2.318, 4.129, 11.817], [-4.511, 5.936, 12.162], [0.905, 1.716, 12.61], [-1.484, 6.42, 13.131], [1.705, 5.891, 13.285], [-2.288, 9.616, 14.745], [-5.008, 11.235, 14.297], [-0.125, 3.528, 14.928], [-3.336, 4.488, 14.597], [-1.778, 1.238, 16.395], [-6.646, 8.784, 15.6], [-0.793, 6.342, 16.029], [-3.806, 7.209, 16.082], [-2.344, 4.076, 17.483], [0.682, 2.823, 17.801], [-5.385, 4.946, 17.664], [-4.23, 10.34, 17.132], [0.134, 5.753, 18.915], [-8.948, 8.525, 19.253], [-2.897, 6.626, 19.215], [-5.742, 7.936, 18.475], [-4.572, 4.41, 20.655], [-1.498, 3.375, 20.376], [-3.281, 9.751, 20.064], [-6.388, 10.068, 20.562]]}}, {"contact_face": "(0001)", "contact_strains_percent": [3.0, -0.9], "area_angstrom2": 80.6, "formula": "Al20As45Ga20Mg54", "electron_barrier_eV": 0.78, "hole_barrier_eV": 0.96, "interface_energy_J_per_m2": 0.16, "k_mesh": [6, 2, 1], "largest_force_eV_per_angstrom": 0.043, "relaxation_settled": true, "thickest_mixed_layer_angstrom": 0.0, "contact_atoms": 54, "contact_atoms_over_3.6_angstrom_from_the_semiconductors": 36, "structure_from_the_learned_potential": {"lattice_angstrom": [[4.015, 4.015, 0.0], [-12.044, 8.029, 0.0], [1.682, -0.11, 39.153]], "species": ["Mg", "Mg", "Mg", "Mg", "Mg", "Mg", "Mg", "Mg", "Mg", "Mg", "Mg", "Mg", "Mg", "Mg", "Mg", "Mg", "Mg", "Mg", "As", "As", "As", "As", "As", "Al", "Al", "Al", "Al", "Al", "As", "As", "As", "As", "As", "Ga", "Ga", "Ga", "Ga", "Ga", "As", "As", "As", "As", "As", "Al", "Al", "Al", "Al", "Al", "As", "As", "As", "As", "As", "Ga", "Ga", "Ga", "Ga", "Ga", "As", "As", "As", "As", "As", "Al", "Al", "Al", "Al", "Al", "As", "As", "As", "As", "As", "Ga", "Ga", "Ga", "Ga", "Ga", "As", "As", "As", "As", "As", "Al", "Al", "Al", "Al", "Al", "As", "As", "As", "As", "As", "Ga", "Ga", "Ga", "Ga", "Ga", "As", "As", "As", "As", "As", "Mg", "Mg", "Mg", "Mg", "Mg", "Mg", "Mg", "Mg", "Mg", "Mg", "Mg", "Mg", "Mg", "Mg", "Mg", "Mg", "Mg", "Mg", "Mg", "Mg", "Mg", "Mg", "Mg", "Mg", "Mg", "Mg", "Mg", "Mg", "Mg", "Mg", "Mg", "Mg", "Mg", "Mg", "Mg", "Mg"], "cartesian_positions_angstrom": [[-6.311, 8.7, -15.81], [-9.47, 7.962, -15.784], [-1.838, 4.329, -15.757], [-4.021, 6.594, -15.738], [-8.464, 11.066, -15.752], [-4.99, 3.492, -15.706], [-7.29, 5.727, -15.711], [0.414, 2.178, -15.649], [1.316, 5.284, -15.58], [-5.452, 5.812, -13.271], [-6.601, 10.229, -13.285], [-2.392, 5.938, -13.212], [-9.686, 10.097, -13.225], [-0.053, 3.91, -13.094], [-7.96, 7.562, -13.101], [-4.038, 8.415, -13.075], [-0.263, 0.712, -13.02], [-3.675, 3.141, -12.948], [-10.082, 8.07, -11.464], [-1.909, 7.97, -11.449], [-6.018, 8.037, -11.438], [1.915, 4.041, -11.372], [-1.932, 4.029, -11.312], [-6.008, 6.008, -9.967], [-6.03, 10.057, -9.962], [1.992, 2.036, -9.928], [-2.008, 2.006, -9.906], [-1.994, 6.029, -9.886], [-8.026, 6.025, -8.563], [-8.029, 10.037, -8.542], [-4.023, 6.034, -8.524], [0.0, 1.996, -8.507], [0.009, 6.035, -8.49], [-8.022, 8.028, -7.111], [-4.023, 8.044, -7.101], [-8.025, 12.034, -7.087], [0.004, 4.012, -7.084], [-4.012, 4.029, -7.079], [-10.025, 8.026, -5.68], [-2.014, 8.033, -5.677], [-6.024, 8.031, -5.679], [2.013, 4.012, -5.67], [-2.004, 4.017, -5.668], [-6.022, 10.037, -4.256], [-2.007, 6.022, -4.256], [-6.022, 6.022, -4.256], [-10.037, 10.037, -4.256], [-2.007, 2.007, -4.256], [-8.029, 6.022, -2.844], [0.0, 6.022, -2.844], [-4.015, 6.022, -2.844], [-8.029, 10.037, -2.844], [0.0, 2.007, -2.844], [-8.029, 8.029, -1.422], [-4.015, 4.015, -1.422], [-4.015, 8.029, -1.422], [0.0, 0.0, -1.422], [0.0, 4.015, -1.422], [-10.037, 8.029, 0.0], [-2.007, 8.029, 0.0], [-6.022, 8.029, 0.0], [2.007, 4.015, 0.0], [-2.007, 4.015, 0.0], [-6.022, 10.037, 1.411], [-2.007, 6.022, 1.411], [-6.022, 6.022, 1.411], [-10.037, 10.037, 1.411], [-2.007, 2.007, 1.411], [-8.029, 6.022, 2.822], [0.0, 6.022, 2.822], [-4.015, 6.022, 2.822], [-8.029, 10.037, 2.822], [0.0, 2.007, 2.822], [-8.029, 8.029, 4.245], [-4.015, 4.015, 4.245], [-4.015, 8.029, 4.245], [0.0, 0.0, 4.245], [0.0, 4.015, 4.245], [-10.033, 8.023, 5.675], [-2.008, 8.029, 5.686], [-6.017, 8.018, 5.684], [2.006, 4.011, 5.672], [-2.011, 4.019, 5.68], [-2.026, 2.005, 7.067], [2.011, 2.004, 7.07], [-6.008, 10.03, 7.076], [-2.024, 6.026, 7.091], [-6.018, 6.016, 7.101], [-0.014, 1.998, 8.461], [-8.017, 10.025, 8.482], [-0.013, 6.024, 8.505], [-8.028, 6.018, 8.523], [-4.016, 6.011, 8.549], [0.014, 3.997, 9.874], [-12.038, 8.024, 9.877], [-8.078, 8.036, 9.92], [-4.026, 8.033, 9.95], [-3.996, 3.99, 9.959], [2.007, 3.919, 11.324], [-10.08, 8.125, 11.389], [-2.009, 8.011, 11.46], [-1.93, 3.912, 11.465], [-6.066, 8.06, 11.469], [-1.105, 1.674, 12.911], [-6.728, 10.273, 12.996], [-2.381, 6.03, 13.082], [-5.545, 5.95, 13.089], [-9.919, 10.088, 13.106], [0.109, 4.408, 13.222], [-8.09, 7.663, 13.221], [-3.8, 3.438, 13.267], [-4.193, 8.601, 13.266], [-11.304, 8.716, 15.573], [-8.195, 9.614, 15.642], [-3.71, 5.27, 15.716], [-1.474, 2.977, 15.704], [-0.562, 6.027, 15.748], [-9.06, 6.439, 15.736], [-5.951, 7.448, 15.768], [1.698, 3.844, 15.767], [-2.675, 8.309, 15.8], [-6.88, 10.932, 18.249], [-7.759, 7.818, 18.274], [-1.031, 1.139, 18.285], [-9.986, 10.028, 18.266], [-3.278, 3.359, 18.289], [-0.14, 4.235, 18.31], [-5.488, 5.607, 18.317], [-2.372, 6.463, 18.319], [-4.596, 8.707, 18.298], [-8.151, 9.654, 20.849], [-9.05, 6.499, 20.83], [1.696, 3.853, 20.884], [-11.256, 8.775, 20.882], [-0.546, 6.059, 20.866], [-1.465, 2.933, 20.881], [-2.785, 8.292, 20.842], [-3.688, 5.183, 20.884], [-5.949, 7.398, 20.826]]}, "structure_relaxed_in_r2scan": {"lattice_angstrom": [[4.015, 4.015, 0.0], [-12.044, 8.029, 0.0], [1.706, -0.127, 39.332]], "species": ["Mg", "Mg", "Mg", "Mg", "Mg", "Mg", "Mg", "Mg", "Mg", "Mg", "Mg", "Mg", "Mg", "Mg", "Mg", "Mg", "Mg", "Mg", "As", "As", "As", "As", "As", "Al", "Al", "Al", "Al", "Al", "As", "As", "As", "As", "As", "Ga", "Ga", "Ga", "Ga", "Ga", "As", "As", "As", "As", "As", "Al", "Al", "Al", "Al", "Al", "As", "As", "As", "As", "As", "Ga", "Ga", "Ga", "Ga", "Ga", "As", "As", "As", "As", "As", "Al", "Al", "Al", "Al", "Al", "As", "As", "As", "As", "As", "Ga", "Ga", "Ga", "Ga", "Ga", "As", "As", "As", "As", "As", "Al", "Al", "Al", "Al", "Al", "As", "As", "As", "As", "As", "Ga", "Ga", "Ga", "Ga", "Ga", "As", "As", "As", "As", "As", "Mg", "Mg", "Mg", "Mg", "Mg", "Mg", "Mg", "Mg", "Mg", "Mg", "Mg", "Mg", "Mg", "Mg", "Mg", "Mg", "Mg", "Mg", "Mg", "Mg", "Mg", "Mg", "Mg", "Mg", "Mg", "Mg", "Mg", "Mg", "Mg", "Mg", "Mg", "Mg", "Mg", "Mg", "Mg", "Mg"], "cartesian_positions_angstrom": [[-6.32, 8.729, -15.848], [-9.469, 7.956, -15.83], [-1.855, 4.349, -15.79], [-4.026, 6.604, -15.749], [-8.477, 11.076, -15.768], [-5.004, 3.499, -15.752], [-7.3, 5.733, -15.694], [0.4, 2.185, -15.649], [1.295, 5.318, -15.581], [-5.435, 5.774, -13.26], [-6.618, 10.27, -13.323], [-2.369, 5.964, -13.207], [-9.691, 10.08, -13.206], [-0.024, 3.94, -13.062], [-7.939, 7.561, -13.091], [-4.05, 8.419, -13.021], [-0.295, 0.722, -13.005], [-3.652, 3.167, -12.995], [-10.081, 8.054, -11.434], [-1.902, 7.979, -11.399], [-6.027, 8.031, -11.388], [1.932, 4.014, -11.311], [-1.938, 4.025, -11.302], [-5.999, 6.006, -9.94], [-6.027, 10.048, -9.949], [2.014, 2.017, -9.907], [-2.004, 2.002, -9.907], [-1.991, 6.017, -9.885], [-8.024, 6.02, -8.546], [-8.017, 10.031, -8.514], [-4.011, 6.028, -8.505], [0.006, 1.993, -8.5], [0.012, 6.03, -8.484], [-8.017, 8.021, -7.104], [-4.019, 8.04, -7.098], [-8.024, 12.036, -7.085], [0.007, 4.009, -7.087], [-4.01, 4.021, -7.078], [-10.025, 8.026, -5.672], [-2.011, 8.033, -5.67], [-6.02, 8.029, -5.669], [2.012, 4.012, -5.664], [-2.001, 4.015, -5.663], [-6.022, 10.037, -4.256], [-2.007, 6.022, -4.256], [-6.022, 6.022, -4.256], [-10.037, 10.037, -4.256], [-2.007, 2.007, -4.256], [-8.029, 6.022, -2.844], [0.0, 6.022, -2.844], [-4.015, 6.022, -2.844], [-8.029, 10.037, -2.844], [0.0, 2.007, -2.844], [-8.029, 8.029, -1.422], [-4.015, 4.015, -1.422], [-4.015, 8.029, -1.422], [0.0, 0.0, -1.422], [0.0, 4.015, -1.422], [-10.037, 8.029, 0.0], [-2.007, 8.029, 0.0], [-6.022, 8.029, 0.0], [2.007, 4.015, 0.0], [-2.007, 4.015, 0.0], [-6.022, 10.037, 1.411], [-2.007, 6.022, 1.411], [-6.022, 6.022, 1.411], [-10.037, 10.037, 1.411], [-2.007, 2.007, 1.411], [-8.029, 6.022, 2.822], [0.0, 6.022, 2.822], [-4.015, 6.022, 2.822], [-8.029, 10.037, 2.822], [0.0, 2.007, 2.822], [-8.029, 8.029, 4.245], [-4.015, 4.015, 4.245], [-4.015, 8.029, 4.245], [0.0, 0.0, 4.245], [0.0, 4.015, 4.245], [-10.035, 8.023, 5.657], [-2.007, 8.028, 5.664], [-6.018, 8.017, 5.665], [2.007, 4.011, 5.656], [-2.012, 4.02, 5.662], [-2.017, 2.006, 7.059], [2.014, 2.001, 7.063], [-6.013, 10.028, 7.066], [-2.019, 6.025, 7.082], [-6.011, 6.012, 7.087], [-0.006, 2.003, 8.446], [-8.018, 10.024, 8.465], [-0.005, 6.017, 8.476], [-8.024, 6.013, 8.485], [-4.012, 6.014, 8.52], [0.023, 4.0, 9.864], [-12.039, 8.028, 9.862], [-8.068, 8.022, 9.892], [-4.02, 8.036, 9.923], [-3.994, 3.986, 9.928], [2.013, 3.936, 11.295], [-10.067, 8.114, 11.319], [-2.009, 8.023, 11.399], [-1.935, 3.914, 11.403], [-6.054, 8.064, 11.419], [-1.147, 1.69, 12.918], [-6.729, 10.278, 12.946], [-2.382, 6.039, 13.006], [-5.537, 5.942, 13.047], [-9.941, 10.065, 13.041], [0.095, 4.391, 13.211], [-8.081, 7.668, 13.183], [-3.77, 3.431, 13.252], [-4.218, 8.618, 13.276], [-11.32, 8.758, 15.562], [-8.205, 9.63, 15.617], [-3.712, 5.294, 15.682], [-1.495, 2.968, 15.704], [-0.572, 6.025, 15.74], [-9.078, 6.449, 15.711], [-5.947, 7.438, 15.753], [1.7, 3.855, 15.765], [-2.685, 8.325, 15.795], [-6.873, 10.94, 18.292], [-7.756, 7.823, 18.288], [-1.034, 1.14, 18.314], [-9.978, 10.025, 18.293], [-3.275, 3.359, 18.317], [-0.141, 4.244, 18.331], [-5.488, 5.602, 18.35], [-2.377, 6.466, 18.357], [-4.601, 8.732, 18.312], [-8.147, 9.657, 20.94], [-9.057, 6.512, 20.917], [1.69, 3.856, 20.979], [-11.271, 8.776, 20.963], [-0.564, 6.07, 20.964], [-1.467, 2.933, 20.976], [-2.785, 8.304, 20.934], [-3.696, 5.189, 20.964], [-5.946, 7.388, 20.919]]}}], "notes_on_the_results": {"notes": ["in cells 1, 2 and 3 the two interfaces together are rich in the semiconductor's anions, as the search could choose among a face's endings and add atoms; a real contact with fewer to draw on could have another barrier", "in 2 of its 3 cells the two crystals have mixed, so the interface isn't abrupt: the barrier there is that of the mixed layer found, and not of the contact's own crystal and face, and the interface energy includes the heat of that reaction, as far as this thin cell and short search let it go", "the search could add or remove atoms at the chemical potentials given, as if from a reservoir, and the interface energy includes what that gained; had the two crystals been their only source, with pure elements left over or the alloy's proportions shifted, the same cells would give 0.25 J/m², or less if those elements reacted in turn", "in cell 2 the thin contact has sheared, changed its structure or lost its order, as most atoms in its middle have left its crystal's sites, and the interface energy includes what that gained", "along (001) this ordered alloy is a stack of pure planes, and the search tried only three of each face's four endings, so which parent compound's layer meets the contact, and a surplus of up to a plane, may come from that limit or from only a slight preference"]}, "run_times": ["r²SCAN relaxation in our DFT code (139 atoms): 197 s on 16 vCPUs (Intel Xeon).", "r²SCAN single point in our DFT code (139 atoms): 262 s on 16 vCPUs (Intel Xeon).", "structure search with the learned potential PET-MAD, 3 runs (105 to 176 atoms): 471 to 622 s each on 16 vCPUs (AMD EPYC, Intel Xeon).", "r²SCAN relaxation of a contact's cell in our DFT code, 2 runs (105 to 176 atoms): 214 to 406 s each on 16 vCPUs (AMD EPYC, Intel Xeon).", "r²SCAN single point of a contact's cell in our DFT code (176 atoms): 64 s on 32 vCPUs (AMD EPYC).", "r²SCAN single point of the bulk semiconductor in our DFT code (4 atoms): 3 s on 16 vCPUs (AMD EPYC).", "r²SCAN single points of the bulk references in our DFT code, 4 runs (2 to 4 atoms): 6 to 17 s each on 8 vCPUs (AMD EPYC, Intel Xeon).", "r²SCAN single points of the bulk references in our DFT code (1 atoms): 5 s on 16 vCPUs (AMD EPYC).", "r²SCAN single point of a contact's cell in our DFT code (105 atoms): 107 s on 16 vCPUs (Intel Xeon)."]}